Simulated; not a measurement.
{"formula": "Y2PdAu", "space_group": "P2_1/m", "property": "Mössbauer parameters", "of": {"nucleus": "197Au"}, "method": {"name": "r²SCAN", "program": "dft", "known_error": "Those of linear gold(I) were 11 to 38% too small, and those of square-planar gold(III) up to 1.9 mm/s off, most of all where the measured one is near zero."}, "notes": ["Spin–orbit coupling is left out, which can move the gradients at and beside Au. In our tests it moved some heavy elements' by next to nothing, and Bi's in Bi₂Se₃ by over half.", "The line was fitted to shifts from −1.47 to +2.45 mm/s, so one outside that range may be further off."], "caution": "The crystal's structure or ground state is in some doubt; see the notes after the results.", "values": {"sites": {"Au": {"isomer_shift_mm_per_s": null, "quadrupole_splitting_mm_per_s": -1.93, "Vzz_1e21_V_per_m2": -16.8, "asymmetry": 0.73, "Vzz_axis": "along b"}}}, "structure": {"cell": {"a": 5.649, "b": 4.608, "c": 7.552, "beta": 109.77}, "sites": [["Y", "2e", 0.2204, 0.25, 0.4319], ["Y", "2e", 0.2284, 0.25, 0.9299], ["Pd", "2e", 0.6705, 0.25, 0.2936], ["Au", "2e", 0.6705, 0.25, 0.7917]], "relaxed_in": "r²SCAN", "starting_structure": "a calculated one from the Alexandria database"}, "ground_state": {"method": "r²SCAN", "program": "dft", "energy_above_hull_meV_per_atom": 0, "magnetic_order": "none"}, "notes_on_the_results": {"notes": ["The parameters are for atoms at rest. Velocities are for the γ ray of 77.3 keV. The splitting has the sign of eQVzz, for the ground level's tabulated quadrupole moment Q of +547 mb (Stone, IAEA, INDC(NDS)-0833, 2021).", "At Au the isomer shift comes out as +6.92 mm/s.", "By Löwdin's projections in the DFT code, Au's d orbitals hold 9.57 electrons, and dxy + dx²−y² − (dxz + dyz)/2 − dz² is +0.01, with z along the axis of Vzz. These counts move charge from anions to cations, so they compare only between sites with like neighbours, and to about 0.03 electron. A positive imbalance makes Vzz more positive, but uneven p orbitals, which aren't counted, often outweigh it.", "The isomer shift is against a source in Pt, from the density at the nucleus by a straight line that is fitted to the measured shifts of 12 sites. It misses those by nearly a fifth of their range, so the shift isn't given as a value.", "The remaining notes are on the crystal's structure and ground state.", "Learned potentials relaxed some other structures of this formula and put them higher, and DFT didn't calculate them, so one may still be lower."]}, "run_times": {"this_property": ["r²SCAN single point with electric field gradients (8 atoms, 2,112 k-points): 60 s on 16 vCPUs (Intel Xeon).", "r²SCAN single point with electric field gradients on a coarser k-mesh as a check (8 atoms, 972 k-points): 1.8 min on 4 vCPUs (Intel Xeon).", "r²SCAN single point (8 atoms, 490 k-points): 15 s on 16 vCPUs (AMD EPYC).", "Together these used 27 vCPU-minutes."]}}